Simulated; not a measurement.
{"formula": "Pb2NbO2(SeO3)2Cl", "space_group": "P2_1", "property": "the gap's shift by zero-point motion and by warming, and its slope", "method": {"name": "the gap with temperature, starting from the crystal as relaxed in r²SCAN", "program": "VASP 6.6.1; our DFT code; the learned potential PET-OMAD", "settings": {"functional": "r2SCAN"}, "run_in": "r²SCAN", "in_general": "Second-order perturbation theory (Allen, Heine and Cardona, non-adiabatic) shifts the ground state's band edges by PBEsol's or r²SCAN's harmonic phonons, corrected for long polar waves. Thermal expansion comes from a learned potential, which relaxes the crystal itself, and its effect from the ground state's method. Anharmonicity, spin–orbit coupling and excitons are omitted. PBE's zero-point shifts mostly lie within 25% of measured ones (Miglio and others, 2020), and slopes are usually too gentle. A run that names no functional takes r²SCAN where the tool allows that for the crystal, and otherwise PBEsol. In our tests on 15 crystals, r²SCAN's zero-point shifts were 40% over measured ones at the median. PBEsol's shifts are ABINIT's or Quantum ESPRESSO 7.5's, with our own pseudopotentials. r²SCAN's are VASP's, from displaced supercells. Our scripts join the sums and work out α, the expansion, supercells' force constants and, outside ABINIT, the longest waves."}, "caution": "Some of these results are doubtful; see the notes after them.", "structure": {"cell": {"a": 8.656, "b": 5.429, "c": 10.803, "beta": 112.31}, "sites": [["Pb", "2a", 0.1837, 0, 0.202], ["Pb", "2a", 0.3122, 0.4523, 0.5213], ["Nb", "2a", 0.342, 0.4465, 0.9302], ["Se", "2a", 0.1142, 0.9479, 0.7932], ["Se", "2a", 0.483, 0.4443, 0.2715], ["Cl", "2a", 0.1421, 0.9306, 0.4523], ["O", "2a", 0.0918, 0.3998, 0.2654], ["O", "2a", 0.1262, 0.2184, 0.8807], ["O", "2a", 0.1759, 0.7344, 0.923], ["O", "2a", 0.3185, 0.3815, 0.1267], ["O", "2a", 0.3289, 0.505, 0.7648], ["O", "2a", 0.421, 0.6967, 0.3339], ["O", "2a", 0.4383, 0.2198, 0.3672], ["O", "2a", 0.4695, 0.1415, 0.9637]], "relaxed_in": "r²SCAN", "starting_structure": "a measured one from the Crystallography Open Database"}, "values": {"zero-point_shift_of_the_gap_with_r²SCAN's_phonons_in_meV": null, "shift_of_the_gap_at_300_K_from_the_static_crystal's_with_r²SCAN's_phonons_in_meV": null, "change_of_the_gap_with_temperature_near_300_K_with_r²SCAN's_phonons_in_meV/K": null, "change_of_the_gap_with_temperature_near_300_K_at_a_fixed_lattice_with_r²SCAN's_phonons_in_meV/K": null, "zero-point_shift_of_the_gap_at_a_fixed_lattice_with_r²SCAN's_phonons_in_meV": null, "shift_of_the_gap_at_300_K_at_a_fixed_lattice_with_r²SCAN's_phonons_in_meV": null, "band_gap_at_300_K_with_r²SCAN's_phonons_in_eV": null, "Fröhlich_coupling_α_of_the_more_strongly_coupled_carrier_with_r²SCAN's_phonons": null}, "notes_on_the_results": {"notes": ["The gap with temperature, by the non-adiabatic theory of Allen, Heine and Cardona in VASP, with r²SCAN's electrons and harmonic phonons in the ground state's own cell: not settled. In r²SCAN a phonon branch is imaginary or nearly so between the wave vectors that were calculated. Either the crystal is close to a distortion or the interpolation fails, and harmonic averages can't be trusted. The phonons were calculated in one supercell, of 56 atoms and with one wave vector for its electrons, and interpolated to a mesh of 10×16×8, with a correction for longer polar waves. Halving that mesh moves the shifts at 0 and 300 K by 25 and 744 meV, and the slope by 2.62 meV/K, which is too much to trust them. What was calculated follows, but may be far off, and counts as no value. Relaxed again in this calculation, the atoms move by up to 0.02 Å. Between the ground state's band edges this calculation has a gap of 2.75 eV.", "At a fixed lattice, zero-point motion moves the valence edge (at a point near k = (0, 0.38, 0.5)) by +440 meV and the conduction edge (at Γ) by −373, and so the gap by −813. At 300 K these are +2402, −1220 and −3621 meV.", "For comparison, the long-range field of polar phonons alone would bind a hole by 363 meV (α = 8.5, with ⟨√m⟩² = 5.5 electron masses), and an electron by 273 meV (α = 6.7, with ⟨√m⟩² = 3.2 electron masses). That is Fröhlich's αħω, with ε∞ = 4.2, ε₀ = 22.5 and a mean polar phonon of 43 meV. The Born charges and ε∞ are by perturbation theory in our DFT code, with r²SCAN.", "The phonons' mean energy is 38 meV. The atoms' root mean square displacements along one axis at 0 and 300 K are, in pm: O 6.6 and 14.0; Cl 6.6 and 15.5; Se 4.1 and 11.4; Nb 3.6 and 10.5; Pb 4.1 and 14.3.", "The thermal expansion is left out, since in the learned potential PET-OMAD, which relaxes the structure in place of DFT, some modes change so steeply with strain that the approximation fails by 300 K, as it does near a soft mode or in a very anharmonic crystal. Taken at face value it gives a mean linear coefficient of 15.4 × 10⁻⁶/K.", "Without the expansion there are no totals. At a fixed lattice, the gap changes by −10.469 meV/K near 300 K. None of these shifts is settled.", "The phonons were calculated in one supercell, of 56 atoms and with one wave vector for its electrons, and interpolated to a mesh of 10×16×8, with a correction for longer polar waves. Halving that mesh moves the shifts at 0 and 300 K by 25 and 744 meV, and the slope by 2.62 meV/K, which is too much to trust them. A hole couples so strongly that it may well trap itself, which this theory leaves out. An electron couples so strongly that it may well trap itself, which this theory leaves out. The sum's broadening, of 20 meV, makes the polar phonons' part of the slope a tenth or two too steep. The interpolation has the atoms' dipoles but not their quadrupoles, which overstates the piezoelectric coupling to sound, and can steepen the gap's fall by a few hundredths of a meV/K. Some phonons come out imaginary or next to zero from the interpolation, and the imaginary ones are left out. Spin–orbit coupling is left out, which with Pb can change an edge and its shift.", "A second run, in a wider supercell, could outlast the 20 hours that a run is given here."]}, "run_times": {"this_calculation": ["Our DFT code, r²SCAN single point (28 atoms, 36 k-points): 22 s on 4 vCPUs (AMD EPYC).", "Our DFT code, r²SCAN DFPT permittivity and Born charges with their ground state (28 atoms, 36 k-points, further k-points of its own for the field's response): 49 s on 16 vCPUs (AMD EPYC).", "The learned potential PET-OMAD, relaxation, and quasi-harmonic phonons in supercells (28-atom unit cell): 2.8 min on 16 vCPUs (Intel Xeon).", "Our DFT code, r²SCAN single point with band energies (28 atoms, 24 k-points, bands at 1 k-point): 16 s on 4 vCPUs (AMD EPYC)."]}}